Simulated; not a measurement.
{"formula": "La2Ni2Cu3", "space_group": "C2/m", "property": "optical response and colour of a metal", "method": {"name": "r²SCAN", "program": "dft", "known_error": "In our tests on 21 metals, its reflectance near 633 nm missed the measured one by 4 percentage points in the median, but by 19 to 28 in copper, TiN and AuAl₂, and in an earlier test by 38 in VN."}, "notes": ["The spectrum is that of independent particles, without local fields or spin–orbit coupling. The free electrons' damping isn't calculated, but taken as 0.1 eV. The transitions between bands are smeared by 0.1 eV, and their lifetimes, which would smooth peaks and dips, are left out.", "A reflectance is a flat surface's at normal incidence, and the colour is that of its mirror reflection in daylight. They and ε are means over polarisations. The film is free-standing and has that mean ε, and the sunlight is AM1.5G. The sphere is far smaller than the wavelength, and a value for a range is a mean over photon energy.", "r²SCAN puts the filled d bands of Cu too high, so any transitions from them begin too low, in a true metal by some tenths of an eV. r²SCAN misplaces the f levels of La, so the transitions from or to them are unreliable.", "The lowest plasmon is taken as the first energy at which ε₁ rises through zero with an ε₂ under 2, or under 5 if that zero is sharp. The strongest peak of energy loss can lie far higher. Over 8 eV ε₁ often grazes zero, so the plasmon can be many eV wide, and another zero could have counted. Its energy hasn't been tested against measurement."], "values": {"unscreened_plasma_energy_of_free_electrons_eV": 3.28, "least_unscreened_plasma_energy_over_polarisations_eV": 2.27, "polarisation_of_plasmon_and_onset": "in the direction in which the crystal conducts best", "lowest_plasmon_eV": 11.62, "interband_onset_eV": null, "reflectance_percent": {"450 nm": 53, "550 nm": 54, "633 nm": 55, "650 nm": 56}, "permittivity_at_633_nm": {"ε1": -1.8, "ε2": 18}, "interband_ε2": {"0.5 eV": 96, "0.75 eV": 61, "1 eV": 38, "1.25 eV": 27, "1.5 eV": 23, "2 eV": 17, "3 eV": 12, "5 eV": 6.8}, "plasmonic_quality_−ε1/ε2_at_633_nm": 0.1, "colour_CIELAB": {"L*": 79, "a*": -1, "b*": 1, "C*": 1}, "sunlight_absorbed_by_an_opaque_piece_percent": 39, "daylight_through_a_10_nm_film_percent": 25, "width_of_hyperbolic_range_eV": 0.0, "absorption_of_a_small_sphere_in_water_um2_per_um3": {"400 to 700 nm": 17, "700 to 1350 nm": 5.2}, "mean_interband_ε2_from_800_to_2500_nm": 45}, "structure": {"cell": {"a": 9.806, "b": 4.068, "c": 6.933, "beta": 116.87}, "sites": [["La", "4i", 0.3716, 0, 0.2425], ["Ni", "4i", 0.3681, 0, 0.8116], ["Cu", "2a", 0, 0, 0], ["Cu", "4i", 0.1567, 0, 0.4273]], "relaxed_in": "r²SCAN", "starting_structure": "a calculated one from the Alexandria database"}, "ground_state": {"method": "r²SCAN", "program": "dft", "energy_above_hull_meV_per_atom": 28, "magnetic_order": "none"}, "notes_on_the_results": {"notes": ["The free electrons' plasma energy is 3.28 eV (3.9 along b, 3.5 at 40° from c and 2.3 at 13° from a). The plasmon is given for light polarised in the direction in which the crystal conducts best. With the transitions between bands, the lowest plasmon lies at 11.62 eV, where that polarisation's ε₁ rises through zero and ε₂, with the free electrons' part, is 1.3.", "For light polarised in the direction in which the crystal conducts best, the ε₂ of the transitions between bands is already over 1 at 0.3 eV, the lowest energy that is looked at, so no onset is given. A clear window, in which it stays under 1 just above the plasmon, is looked for only where the plasmon lies under 5 eV.", "At 633 nm, by axis, ε is −7.1 + 15i along b, −2.3 + 18i at 56° from a and 4.0 + 21i at 30° from c. Depending on the polarisation, the reflectance runs from 52 to 60%, a contrast of 9 points by the unrounded values.", "The absorption of a small sphere of it in water has no strong, clear peak between 0.5 and 5 eV, but rises to 82 μm² per μm³ by 5 eV. The sphere's plasmon needs ε₁ near −3.5 and a small ε₂.", "From 0.97 eV to 3.30 eV, ε₁ is negative for one polarisation and positive for another, and that is the widest of several such stretches. But to count as hyperbolic it has to be larger in size than ε₂ in both, and no such range is 0.05 eV wide. Within that stretch it comes nearest at 1.28 eV, where ε is −26 + 29i along b and 6.4 + 28i at 20° from a."]}, "run_times": {"this_property": ["r²SCAN single point with independent-particle optics (7 atoms, 480 k-points, 240-point k-mesh for the optics, 130 bands, k·p interpolation between the k-points): 2.6 min on 4 vCPUs (AMD EPYC)."]}}